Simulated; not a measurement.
{"material": "amorphous Al₇₄Sr₂₆ oxide", "family": "amorphous high-κ oxides", "design": {"base": "Al", "second": "Sr", "second_percent": 26, "third": null, "third_percent": 0, "fourth": null, "fourth_percent": 0, "nitrogen": 0}, "nominal_atomic_percent": {"Al": 31.22, "O": 57.81, "Sr": 10.97}, "method": "One cell of this glass, which learned potentials quenched from the melt and DFT then relaxed. One cell's values scatter about the glass's. Springs kept the hot anions from pairing. So fast a quench leaves more disorder than a real glass has, and the composition may really crystallise or unmix. VASP then calculated the cells in r²SCAN+rVV10 at one k-point, without spin. A cell counts as relaxed if no force is over 0.15 eV/Å. A learned potential proposes how the ions follow a strain or a field, and directions in which it slides are pinned. That can leave one cell's modulus a fifth too high. The moduli are Voigt's averages, an upper bound. Neighbours are counted within 1.32 times the cation's usual distance to its three nearest anions, and their means are over the cations. The mean bond length averages each kind of bond's median. The formation energy is from the elements' crystals and molecules, whose runs had their own cutoff and k-meshes, with no correction. The electrons' responses are plain r²SCAN's. The spectrum is of independent electrons on a finer mesh, with the empty bands raised by HSE06's shift. Tauc's line is fitted where α is 30,000 to 200,000 per cm, and no gap is given where it ends well below the cells' lowest transitions. The index is at 633 nm, from ε∞ in a finite field, with that spectrum's dispersion.", "check_against_measurements": {"summary": "Against measurements on dense films and bulk glasses of oxides and oxynitrides, this method's mean error, and its root-mean-square error in a change, were: density 1% low and 5% (45 cases); Young's modulus 18% low and 21% (29 cases); index 1% high and 3% (34 cases); dielectric constant κ 3% low and 37% (76 cases); Tauc gap 13% low and 23% (31 cases, and 1 with no value). Over amorphous materials of all sorts, they were 1% high and 2% for 50 bond lengths, and 1% high and 13% for 53 coordination numbers. No formation energy or thermal conductivity was compared.", "properties": {"density": {"bar": "met", "least_change_taken_as_resolved": "12%"}, "Young's modulus": {"bar": "missed, with an error in a change of 21% (23% among films), against a bar of 11% and 64% for predicting no change", "least_change_taken_as_resolved": "26%"}, "refractive index": {"bar": "missed, with an error in a change of 4.1% among films, against a bar of 3.5% and 19% for predicting no change", "least_change_taken_as_resolved": "7%"}, "dielectric constant κ": {"bar": "missed, with an error in a change of 37% (45% among films), against a bar of 15% and 90% for predicting no change", "least_change_taken_as_resolved": "57%"}, "Tauc gap": {"bar": "missed, with an error in a change of 23%, against a bar of 9% and 39% for predicting no change", "least_change_taken_as_resolved": "26%"}, "mean bond length": {"bar": "missed, with an error in a change of 2.7% among films, against a bar of 2% and 22% for predicting no change", "least_change_taken_as_resolved": "4%"}, "mean coordination number": {"bar": "missed, with an error in a change of 13% (15% among films), against a bar of 10% and 69% for predicting no change", "least_change_taken_as_resolved": "17%"}}}, "atoms_in_the_cell": {"Al": 32, "O": 59, "Sr": 11}, "density_g_per_cm3": 3.304, "youngs_modulus_gpa": 93.612, "mean_coordination": 4.814, "mean_bond_length_angstrom": 2.062, "formation_energy_ev_per_atom": -3.252, "static_dielectric_constant": 8.235, "refractive_index": 1.646, "tauc_gap_ev": 5.511, "bulk_modulus_gpa": 69.312, "shear_modulus_gpa": 36.714, "electronic_dielectric_constant": 2.665, "hse06_gap_between_levels_at_gamma_ev": 5.299, "failures": [], "structure_from_the_learned_potential": {"cubic_cell_side_angstrom": 11.171, "positions_angstrom": {"Al": [[3.786, 6.842, 0.958], [1.29, 2.461, 4.434], [7.993, 4.853, 3.86], [5.835, 0.254, 5.816], [10.357, 0.369, 8.721], [0.716, 0.377, 2.327], [2.928, 9.876, 0.717], [5.993, 9.238, 0.688], [9.832, 7.126, 0.656], [6.829, 2.735, 1.374], [1.043, 10.875, 6.488], [1.861, 9.884, 8.981], [0.02, 5.295, 4.866], [5.522, 4.638, 8.788], [3.187, 9.272, 5.435], [4.064, 0.704, 8.183], [6.556, 2.788, 6.175], [10.845, 2.974, 9.075], [4.035, 6.372, 6.649], [9.02, 7.251, 3.72], [3.415, 1.562, 5.548], [2.831, 3.635, 8.034], [10.721, 5.269, 10.341], [9.877, 10.221, 4.451], [1.332, 1.07, 10.878], [4.155, 2.571, 10.7], [8.387, 9.028, 9.563], [1.732, 7.054, 10.422], [8.21, 4.395, 10.445], [0.956, 5.422, 7.68], [3.019, 6.465, 3.94], [7.19, 11.027, 3.17]], "O": [[0.76, 2.003, 2.882], [10.467, 10.901, 5.956], [9.67, 5.557, 3.991], [2.247, 8.246, 9.227], [3.257, 8.226, 3.942], [0.041, 0.551, 0.739], [0.499, 1.382, 9.401], [9.682, 7.784, 2.221], [5.345, 6.067, 7.755], [8.762, 0.198, 3.77], [7.577, 3.962, 5.328], [3.019, 2.709, 4.196], [6.326, 3.456, 7.75], [4.016, 3.838, 9.369], [5.227, 1.992, 5.271], [5.312, 7.657, 1.099], [0.542, 6.227, 9.167], [8.192, 8.078, 8.111], [9.516, 8.407, 10.734], [6.812, 9.329, 10.318], [5.444, 10.99, 7.51], [2.713, 5.325, 7.295], [0.342, 6.524, 0.408], [11.002, 5.987, 6.483], [3.489, 2.187, 7.264], [1.566, 1.198, 5.659], [0.202, 3.698, 10.69], [9.533, 4.4, 9.129], [3.557, 5.827, 2.395], [4.716, 1.264, 9.691], [1.476, 9.35, 5.74], [7.275, 3.981, 2.552], [5.08, 2.985, 0.985], [7.096, 9.66, 2.023], [9.009, 10.708, 9.438], [9.696, 1.898, 8.099], [7.329, 1.225, 6.354], [9.189, 5.575, 0.169], [4.036, 8.135, 6.504], [7.413, 6.541, 3.915], [2.513, 8.167, 0.797], [7.775, 2.82, 11.067], [4.21, 5.783, 5.017], [2.147, 10.675, 10.517], [0.304, 10.255, 8.173], [1.318, 6.081, 4.001], [6.267, 10.379, 4.493], [0.179, 3.598, 5.072], [1.04, 3.687, 8.089], [6.841, 5.178, 9.759], [2.243, 10.686, 2.122], [2.692, 10.843, 7.784], [9.479, 8.525, 4.8], [10.969, 10.291, 3.094], [4.599, 10.288, 0.823], [2.601, 2.158, 0.257], [2.986, 5.901, 10.896], [6.642, 1.233, 2.263], [3.875, 10.985, 5.257]], "Sr": [[7.205, 1.257, 8.948], [9.295, 10.363, 1.04], [1.638, 4.197, 1.345], [4.188, 0.92, 2.443], [9.496, 1.922, 5.608], [8.02, 5.664, 7.492], [10.476, 8.346, 7.016], [4.95, 4.067, 3.495], [1.009, 8.327, 2.83], [5.723, 8.154, 3.594], [5.504, 8.551, 8.386]]}}, "structure_relaxed_by_dft": {"cubic_cell_side_angstrom": 11.167, "positions_angstrom": {"Al": [[3.789, 6.821, 0.934], [1.286, 2.472, 4.437], [8.0, 4.848, 3.858], [5.816, 0.253, 5.795], [10.358, 0.379, 8.713], [0.721, 0.371, 2.339], [2.94, 9.863, 0.715], [6.001, 9.217, 0.672], [9.81, 7.123, 0.677], [6.832, 2.723, 1.378], [1.055, 10.882, 6.496], [1.863, 9.876, 8.972], [0.017, 5.304, 4.868], [5.523, 4.644, 8.781], [3.185, 9.283, 5.418], [4.057, 0.71, 8.181], [6.558, 2.782, 6.165], [10.845, 2.975, 9.085], [4.03, 6.392, 6.657], [9.008, 7.254, 3.737], [3.411, 1.576, 5.539], [2.833, 3.641, 8.035], [10.71, 5.269, 10.358], [9.879, 10.211, 4.465], [1.341, 1.059, 10.878], [4.157, 2.576, 10.703], [8.395, 9.033, 9.568], [1.717, 7.044, 10.418], [8.207, 4.385, 10.45], [0.955, 5.42, 7.686], [3.012, 6.472, 3.939], [7.182, 10.997, 3.163]], "O": [[0.738, 1.997, 2.895], [10.466, 10.903, 5.968], [9.665, 5.563, 4.002], [2.202, 8.229, 9.209], [3.244, 8.236, 3.929], [0.055, 0.531, 0.744], [0.498, 1.382, 9.409], [9.672, 7.794, 2.24], [5.349, 6.076, 7.75], [8.75, 0.171, 3.773], [7.594, 3.952, 5.328], [3.013, 2.721, 4.183], [6.318, 3.461, 7.735], [4.023, 3.839, 9.368], [5.222, 1.999, 5.256], [5.325, 7.627, 1.05], [0.526, 6.212, 9.173], [8.193, 8.084, 8.111], [9.505, 8.406, 10.747], [6.813, 9.354, 10.298], [5.432, 10.998, 7.495], [2.712, 5.331, 7.298], [0.328, 6.534, 0.42], [11.002, 5.994, 6.486], [3.488, 2.194, 7.257], [1.566, 1.208, 5.657], [0.198, 3.694, 10.704], [9.529, 4.393, 9.141], [3.569, 5.841, 2.397], [4.706, 1.263, 9.693], [1.477, 9.353, 5.746], [7.282, 3.971, 2.552], [5.082, 2.978, 0.994], [7.102, 9.633, 2.01], [9.013, 10.712, 9.438], [9.692, 1.908, 8.099], [7.319, 1.213, 6.341], [9.175, 5.568, 0.185], [4.042, 8.153, 6.49], [7.402, 6.532, 3.93], [2.521, 8.154, 0.777], [7.778, 2.802, 11.064], [4.199, 5.797, 5.023], [2.163, 10.664, 10.511], [0.307, 10.262, 8.177], [1.309, 6.086, 3.989], [6.24, 10.358, 4.477], [0.177, 3.609, 5.081], [1.045, 3.687, 8.099], [6.845, 5.164, 9.753], [2.244, 10.679, 2.11], [2.679, 10.856, 7.778], [9.481, 8.519, 4.824], [10.976, 10.286, 3.114], [4.612, 10.263, 0.848], [2.603, 2.155, 0.26], [2.954, 5.871, 10.898], [6.65, 1.211, 2.251], [3.866, 10.997, 5.245]], "Sr": [[7.201, 1.239, 8.939], [9.285, 10.388, 1.038], [1.644, 4.188, 1.354], [4.191, 0.912, 2.452], [9.493, 1.924, 5.606], [8.022, 5.658, 7.484], [10.481, 8.353, 7.031], [4.954, 4.087, 3.494], [1.002, 8.321, 2.802], [5.703, 8.125, 3.554], [5.592, 8.585, 8.307]]}}, "run_times": ["melt and quench on the learned potential PET-MAD-S 1.6 (with VASP's single points, to correct its pressure), 6 runs (97 to 102 atoms): 4,958 to 7,842 s each on 4 vCPUs (AMD EPYC, Intel Xeon).", "r²SCAN+rVV10 relaxation in VASP, 6 runs (97 to 102 atoms): 307 to 474 s each on 16 vCPUs (AMD EPYC).", "r²SCAN response to a field in VASP, 4 runs (97 to 102 atoms): 677 to 1,333 s each on 16 vCPUs (AMD EPYC, Intel Xeon).", "r²SCAN+rVV10 force constants in VASP, 4 runs (97 to 102 atoms): 432 to 881 s each on 16 vCPUs (AMD EPYC, Intel Xeon).", "r²SCAN+rVV10 elastic constants in VASP, 6 runs (97 to 102 atoms): 624 to 979 s each on 16 vCPUs (AMD EPYC, Intel Xeon).", "HSE06 levels in VASP, 4 runs (97 to 102 atoms): 143 to 194 s each on 16 vCPUs (AMD EPYC).", "r²SCAN optical spectrum in VASP, 4 runs (97 to 102 atoms): 350 to 749 s each on 16 vCPUs (AMD EPYC, Intel Xeon)."]}